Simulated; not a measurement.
{"formula": "Sr6YCr(BO3)6", "space_group": "R-3", "property": "band gap", "method": {"name": "HSE06, without phonons or spin–orbit coupling", "program": "dft", "known_error": "In our tests on 44 magnetic insulators of 3d metals, HSE06 missed the measured gap, mostly an edge of absorption, by 0.7 eV on average, and was usually too wide."}, "notes": ["The least direct gap is taken within one spin.", "Excitations within a partly filled d shell can absorb light far below this gap.", "Coordinates of k are in the reciprocal axes of the conventional cell.", "The remaining notes are on the crystal's structure and ground state.", "r²SCAN+U can choose the wrong magnetic order, or give one to a crystal that really has none."], "caution": "The crystal's structure or ground state is in some doubt; see the notes after the results.", "values": {"band_gap_eV": 5.37, "gap_type": "indirect", "valence_top_at": "zone-boundary point k = (0.5, 0, 0.5)", "conduction_bottom_at": "Γ", "least_direct_gap_eV": 5.4, "least_direct_gap_at": "Γ", "sizes_of_the_largest_moments_within_atomic_spheres_μB": {"Cr": 2.47}}, "structure": {"cell": {"a": 12.194, "c": 9.141}, "sites": [["Sr", "18f", 0.0426, 0.4716, 0.3049], ["Y", "3a", 0, 0, 0], ["Cr", "3b", 0, 0, 0.5], ["B", "18f", 0.057, 0.1923, 0.2414], ["O", "18f", 0.0071, 0.2632, 0.1908], ["O", "18f", 0.0326, 0.8715, 0.1509], ["O", "18f", 0.0432, 0.157, 0.3874]], "relaxed_in": "r²SCAN+U (U = 1 eV on Cr)", "starting_structure": "a calculated one from the Materials Cloud three-dimensional crystals database, as copied in the data set Massive Atomic Diversity"}, "ground_state": {"method": "r²SCAN+U", "program": "dft", "energy_above_hull_meV_per_atom": 0, "band_gap_eV": 3.83, "magnetic_order": "ferromagnetic", "kind_of_order_is_decided_in_this_method": false}, "notes_on_the_results": {"notes": ["Both edges belong to the majority spin.", "The remaining notes are on the crystal's structure and ground state.", "The magnetic order is undecided, since the lowest states are too close to rank with confidence. The spins lie 7.7 Å or more apart and hardly couple, so they would be paramagnetic at all but the lowest temperatures."]}, "run_times": {"this_property": ["HSE06 single point with band energies (32 atoms, 3×3×3 k-mesh, bands at 2 k-points, spin-polarised): 88 s on 16 vCPUs (AMD EPYC)."]}}